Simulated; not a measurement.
{"material": "Ta(110) on AlF₃(11−20) (rhombohedral trifluoride structure)", "family": "metal films on oxides and halides", "design": {"metal": "Ta(110)", "substrate": "AlF3(11-20)"}, "interface": "Ta(110) on AlF₃(11−20) (rhombohedral trifluoride structure)", "metal_structure": "bcc", "model": "A clean film on a clean face, at 0 K. It is strained to a common cell with at least six of its atoms to a layer, and never to a smaller one or a multiple of that, even where the two lattices match, so it usually meets the face at many different sites. The work of adhesion is the work to part them, or twice the metal's surface energy if that is less. The contact angle follows from it by the Young–Dupré equation.", "method": "r²SCAN+rVV10 with PAW at 450 eV, in the DFT code. The learned potential PET-MAD searched for the face's reconstruction and the film's placing, and DFT relaxed the lowest that it found, with the ceramic's lower half held and the film's outer layers rigid. There is no dipole correction. Each material's crystal and surface energy, and an insulator's band edges, were calculated once beforehand, and aren't among this design's timed runs.", "check_against_measurements": {"summary": "The work of adhesion was compared with published wetting, mostly read at second hand (Harding 1970, Ogino 1973, Li 1992, Gladkikh 2015, and others). Nearly all is of liquid drops, whose works were divided by 0.78, the median ratio of the liquids' measured tensions to the calculated surface energies. On 46 pairs, changes were 0.73 J/m² off, against 0.84 for predicting none, but changes of substrate alone were no better than predicting none, and Fe, Co and Ni on silica came out about 1 J/m² too low. So the least change is supported only for a change of metal. A single contact angle, fitted to all pairs, does better, at 0.60. Pairs that reacted in the laboratory were left out, though some are allowed here, such as Ti on MgO. The angle was not scored, and the height and the barrier are unchecked. Three pairs that were found later, on Y₂O₃ and BaTiO₃, were missed by 0.4 to 0.6 J/m², and leave those figures nearly as they are. Only 16 of the listed crystals were compared, so the rest are unchecked, as are films of Sb, Bi and compounds.", "properties": {"work of adhesion": {"bar": "missed, with an error in a change of 0.73 J/m² where at most 0.45 was allowed, and 73% of signs right where 80% were needed", "least_change_taken_as_resolved": "0.8 J/m²"}}, "failed": {"a work of adhesion's change between two substrates": "an error in a change of 0.68 J/m², against a bar of 0.45 and 0.60 for predicting no change"}}, "work_of_adhesion_J_per_m2": 0.74, "work_to_part_J_per_m2": 0.74, "work_to_part_before_sides_relax_J_per_m2": 1.75, "work_to_part_by_PET_MAD_J_per_m2": 0.56, "given_back_as_sides_relax_J_per_m2": {"film": 0.13, "ceramic": 0.87}, "contact_angle_degrees": 138, "metal_surface_energy_J_per_m2": 2.86, "ceramic_surface_energy_mean_of_both_faces_J_per_m2": 1.27, "first_layer_above_highest_ceramic_atom_angstrom": 2.17, "first_layer_to_nearest_ceramic_atom": {"Ta–F": {"least_angstrom": 2.07, "mean_angstrom": 2.66, "film_atoms": 9, "film_atoms_near_the_least": 4, "near_means_within_angstrom": 0.35}, "Ta–Al": {"least_angstrom": 3.12, "mean_angstrom": 3.35, "film_atoms": 9, "film_atoms_near_the_least": 8, "near_means_within_angstrom": 0.35}}, "in_the_top_angstrom_of_a_cell_of_the_bare_face": "3 F", "area_angstrom2": 69.3, "film_principal_strains": [0.0317, -0.0286], "angle_as_laid_between_film_shortest_in_plane_bond_and_face_shortest_repeat_degrees": 15.2, "k_mesh": [3, 3, 1], "electron_barrier_with_HSE06_edges_eV": 3.45, "ceramic_HSE06_gap_on_its_mesh_eV": 10.71, "barrier_range_over_the_middle_atoms_eV": 0.5, "barrier_definition": "The bulk's HSE06 conduction edge, lined up on the electrostatic potential at the slab's middle atoms, less the slab's r²SCAN+rVV10 Fermi level. The range is the span of those atoms' line-ups. That span is between single sites of a thin, relaxed slab, and isn't the mean's error. In 173 test designs the innermost atoms alone moved the mean by at most about 0.25 eV.", "bulk_HSE06_and_r2SCAN_edges_seconds_on_16_CPUs": 45, "crystals": ["AlF₃ is indexed in R-3c, with a = 4.802 Å, c = 12.491 Å, as DFT relaxed it. It started from the Crystallography Open Database's entry 1000467, which PET-MAD relaxed first."], "structure_relaxed_by_PET_MAD": {"cell_angstrom": [[-6.65, 4.994, 0.0], [-7.217, -4.994, 0.0], [0.0, 0.0, 29.352]], "elements": ["F", "F", "F", "F", "F", "F", "Al", "Al", "Al", "Al", "F", "F", "F", "F", "F", "F", "F", "F", "F", "F", "F", "F", "Al", "Al", "Al", "Al", "F", "F", "F", "F", "F", "F", "F", "F", "F", "F", "F", "F", "Al", "Al", "Al", "Al", "F", "F", "F", "F", "F", "F", "F", "F", "F", "F", "F", "F", "Al", "Al", "Al", "Al", "F", "F", "F", "F", "F", "F", "Ta", "Ta", "Ta", "Ta", "Ta", "Ta", "Ta", "Ta", "Ta", "Ta", "Ta", "Ta", "Ta", "Ta", "Ta", "Ta", "Ta", "Ta", "Ta", "Ta", "Ta", "Ta", "Ta", "Ta", "Ta", "Ta", "Ta", "Ta", "Ta", "Ta", "Ta", "Ta", "Ta", "Ta", "Ta", "Ta"], "positions_angstrom": [[-3.936, 0.872, 5.5], [-10.87, 0.872, 5.5], [-6.182, 4.122, 5.5], [-6.466, -0.872, 5.5], [-1.734, 0.0, 6.392], [-8.668, 0.0, 6.392], [-6.637, 4.937, 6.85], [-6.921, -0.057, 6.85], [-3.481, 0.057, 6.85], [-10.415, 0.057, 6.85], [-5.201, -0.0, 7.476], [-12.135, -0.0, 7.476], [-7.426, -3.464, 7.646], [-7.142, 1.531, 7.646], [-10.193, -1.53, 7.646], [-3.259, -1.53, 7.646], [-7.367, -1.031, 8.249], [-7.084, 3.963, 8.249], [-3.035, 1.031, 8.248], [-9.968, 1.031, 8.248], [-5.059, 2.497, 8.707], [-5.343, -2.497, 8.707], [-10.549, -2.469, 9.167], [-3.616, -2.469, 9.167], [-7.069, -2.525, 9.167], [-6.786, 2.47, 9.167], [-8.809, -2.497, 9.636], [-8.526, 2.497, 9.636], [-6.526, 0.996, 10.129], [-6.81, -3.998, 10.129], [-10.808, -0.996, 10.129], [-3.874, -0.996, 10.129], [-3.722, 1.534, 10.648], [-10.66, 1.508, 10.638], [-6.396, 3.46, 10.646], [-6.677, -1.507, 10.636], [-1.734, -0.002, 11.099], [-8.668, 0.002, 11.126], [-6.653, 4.956, 11.566], [-6.932, 0.006, 11.573], [-3.467, 0.036, 11.567], [-10.405, -0.004, 11.574], [-5.198, 0.035, 12.07], [-12.141, -0.037, 12.07], [-7.547, -3.524, 12.491], [-7.215, 1.56, 12.498], [-10.12, -1.559, 12.5], [-3.148, -1.471, 12.496], [-7.322, -1.02, 13.036], [-7.048, 3.989, 13.106], [-3.072, 1.003, 13.106], [-10.018, 1.019, 13.041], [-5.061, 2.487, 13.676], [-5.346, -2.503, 13.136], [-10.498, -2.462, 14.039], [-3.736, -2.426, 13.876], [-6.958, -2.569, 13.868], [-6.844, 2.459, 14.042], [-8.654, -2.548, 14.492], [-8.688, 2.557, 14.491], [-10.531, -0.767, 14.699], [-4.282, -0.886, 14.666], [-6.841, 0.762, 14.699], [-6.426, -4.109, 14.663], [-20.837, 0.564, 16.725], [-18.713, -1.19, 16.682], [-17.863, 1.628, 17.04], [-16.493, -2.864, 16.961], [-15.616, -0.007, 16.949], [-21.963, -2.144, 16.958], [-13.37, -1.637, 17.043], [-19.743, -3.819, 16.677], [-24.268, -0.571, 16.729], [-22.55, -0.006, 19.1], [-20.326, -1.661, 19.122], [-19.407, 1.093, 19.172], [-18.128, -3.343, 19.12], [-17.174, -0.584, 19.112], [-16.264, 2.223, 19.162], [-14.974, -2.233, 19.164], [-14.061, 0.574, 19.114], [-11.828, -1.102, 19.176], [-20.982, 0.555, 21.522], [-18.766, -1.11, 21.522], [-17.838, 1.665, 21.522], [-16.549, -2.775, 21.522], [-15.621, -0.0, 21.522], [-21.91, -2.22, 21.522], [-13.404, -1.665, 21.522], [-19.694, -3.884, 21.522], [-24.127, -0.555, 21.522], [-22.555, -0.0, 23.852], [-20.338, -1.665, 23.852], [-19.41, 1.11, 23.852], [-18.121, -3.329, 23.852], [-17.193, -0.555, 23.852], [-16.265, 2.22, 23.852], [-14.976, -2.22, 23.852], [-14.048, 0.555, 23.852], [-11.832, -1.11, 23.852]]}, "structure_relaxed_by_DFT": {"cell_angstrom": [[-6.65, 4.994, 0.0], [-7.217, -4.994, 0.0], [0.0, 0.0, 29.352]], "elements": ["F", "F", "F", "F", "F", "F", "Al", "Al", "Al", "Al", "F", "F", "F", "F", "F", "F", "F", "F", "F", "F", "F", "F", "Al", "Al", "Al", "Al", "F", "F", "F", "F", "F", "F", "F", "F", "F", "F", "F", "F", "Al", "Al", "Al", "Al", "F", "F", "F", "F", "F", "F", "F", "F", "F", "F", "F", "F", "Al", "Al", "Al", "Al", "F", "F", "F", "F", "F", "F", "Ta", "Ta", "Ta", "Ta", "Ta", "Ta", "Ta", "Ta", "Ta", "Ta", "Ta", "Ta", "Ta", "Ta", "Ta", "Ta", "Ta", "Ta", "Ta", "Ta", "Ta", "Ta", "Ta", "Ta", "Ta", "Ta", "Ta", "Ta", "Ta", "Ta", "Ta", "Ta", "Ta", "Ta", "Ta", "Ta"], "positions_angstrom": [[-3.936, 0.872, 5.5], [-10.87, 0.872, 5.5], [-6.182, 4.122, 5.5], [-6.466, -0.872, 5.5], [-1.734, 0.0, 6.392], [-8.668, 0.0, 6.392], [-6.637, 4.937, 6.85], [-6.921, -0.057, 6.85], [-3.481, 0.057, 6.85], [-10.415, 0.057, 6.85], [-5.201, -0.0, 7.476], [-12.135, -0.0, 7.476], [-7.426, -3.464, 7.646], [-7.142, 1.531, 7.646], [-10.193, -1.53, 7.646], [-3.259, -1.53, 7.646], [-7.367, -1.031, 8.249], [-7.084, 3.963, 8.249], [-3.035, 1.031, 8.248], [-9.968, 1.031, 8.248], [-5.059, 2.497, 8.707], [-5.343, -2.497, 8.707], [-10.549, -2.469, 9.167], [-3.616, -2.469, 9.167], [-7.069, -2.525, 9.167], [-6.786, 2.47, 9.167], [-8.809, -2.497, 9.636], [-8.526, 2.497, 9.636], [-6.526, 0.996, 10.129], [-6.81, -3.998, 10.129], [-10.808, -0.996, 10.129], [-3.874, -0.996, 10.129], [-3.724, 1.526, 10.622], [-10.657, 1.494, 10.615], [-6.393, 3.467, 10.622], [-6.678, -1.495, 10.614], [-1.734, -0.001, 11.073], [-8.668, -0.001, 11.111], [-6.659, 4.942, 11.581], [-6.934, 0.012, 11.587], [-3.459, 0.051, 11.581], [-10.402, -0.013, 11.588], [-5.193, 0.031, 12.052], [-12.142, -0.032, 12.052], [-7.542, -3.53, 12.471], [-7.212, 1.549, 12.495], [-10.126, -1.551, 12.496], [-3.147, -1.466, 12.471], [-7.311, -1.036, 13.01], [-7.057, 3.969, 13.08], [-3.058, 1.022, 13.08], [-10.024, 1.034, 13.012], [-5.06, 2.492, 13.613], [-5.344, -2.499, 13.149], [-10.513, -2.444, 14.07], [-3.724, -2.412, 13.851], [-6.965, -2.583, 13.85], [-6.825, 2.44, 14.071], [-8.633, -2.523, 14.487], [-8.706, 2.53, 14.488], [-10.47, -0.739, 14.688], [-4.253, -0.909, 14.675], [-6.883, 0.736, 14.689], [-6.442, -4.088, 14.673], [-20.856, 0.569, 16.746], [-18.753, -1.195, 16.713], [-17.878, 1.643, 16.973], [-16.512, -2.831, 16.929], [-15.614, -0.001, 16.988], [-21.933, -2.17, 16.923], [-13.35, -1.646, 16.978], [-19.692, -3.805, 16.712], [-24.237, -0.574, 16.746], [-22.548, -0.002, 19.124], [-20.329, -1.666, 19.142], [-19.401, 1.092, 19.19], [-18.118, -3.332, 19.142], [-17.192, -0.58, 19.132], [-16.256, 2.246, 19.161], [-14.973, -2.25, 19.163], [-14.038, 0.576, 19.133], [-11.827, -1.096, 19.19], [-20.976, 0.553, 21.465], [-18.76, -1.112, 21.465], [-17.832, 1.663, 21.465], [-16.543, -2.776, 21.465], [-15.615, -0.002, 21.465], [-21.904, -2.221, 21.465], [-13.398, -1.666, 21.465], [-19.688, -3.886, 21.465], [-24.121, -0.557, 21.465], [-22.549, -0.002, 23.795], [-20.332, -1.666, 23.795], [-19.404, 1.108, 23.795], [-18.115, -3.331, 23.795], [-17.187, -0.557, 23.795], [-16.259, 2.218, 23.795], [-14.97, -2.221, 23.795], [-14.042, 0.553, 23.795], [-11.826, -1.112, 23.795]]}, "run_times": ["search of a film's placings with PET-MAD (100 atoms): 131 s on 16 vCPUs (AMD EPYC).", "r²SCAN+rVV10 relaxation of a slab, 5 runs (36 to 100 atoms): 67 to 261 s each on 16 vCPUs (AMD EPYC, Intel Xeon).", "r²SCAN+rVV10 levels of a slab (100 atoms): 46 s on 16 vCPUs (AMD EPYC)."]}